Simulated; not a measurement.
{"formula": "Al0.5Zr0.5B2", "space_group": "P6/mmm", "property": "random alloy", "of": {"alloy": "Al1-xZrxB2", "x": 0.5}, "method": {"name": "r²SCAN on a special quasirandom cell of 60 atoms, at 0 K and without the entropy of mixing", "program": "The DFT code, and icet 4.0 for the arrangement", "known_error": "We have no test on such alloys, and in our tests on eight alloys of two metals, the mixing energy missed the measured or fitted one by 17 meV per atom on average, and by 48 in Cu–Au."}, "notes": ["Neither end member was found to have moments, and the cell was calculated without spin.", "The distances are means over each shared site's 12 nearest atoms."], "structure": {"cell": {"a": 3.068, "c": 3.499}, "sites": [[{"Al": 0.5, "Zr": 0.5}, "1a", 0, 0, 0], ["B", "2d", "1/3", "2/3", 0.5]], "relaxed_in": "r²SCAN", "starting_structure": "one between the relaxed AlB2 and ZrB2, both begun in the structure of AlB2, which is a calculated one from the Materials Project"}, "values": {"mixing_energy_meV_per_atom": 79.8, "interaction_parameter_eV_per_shared_site": 0.957, "formation_energy_eV_per_atom": -0.474, "density_g_per_cm3": 4.7, "volume_Å3_per_atom": 9.51, "volume_above_vegards_law_percent": 1.8, "mean_nearest_neighbour_distances_Å": {"Al–B": 2.47, "Zr–B": 2.51}}, "ground_state": {"method": "r²SCAN", "program": "dft", "energy_above_hull_meV_per_atom": 89}, "notes_on_the_results": {"notes": ["Among measured and predicted phases the hull is of ZrB2 (P6/mmm), Al23B50 (P-1) and Al, and lies 9 meV per atom below the end members in this structure, from which the mixing energy is taken.", "The mixing energy takes the end members on the cell's own k-points, and would be 79.7 meV per atom with them on their usual meshes. In our tests on small cells of metals, the k-points left errors of up to 4 meV per atom in the mixing energy.", "The structure is the supercell's average, in AlB2's symmetry, and the atoms lie up to 0.11 Å from its sites. A learned potential took the relaxation's first steps, and DFT finished it.", "The formation energy is relative to fcc Al, ω-Zr (lower in r²SCAN than its usual form) and α-rhombohedral B."]}, "run_times": {"this_property": ["r²SCAN single point, 3 runs (3 atoms): from 3 s (1,584 k-points, spin-polarised, light settings) to 5 s (448 k-points, spin-polarised) on 4 vCPUs (Intel Xeon), summing to 12 s.", "r²SCAN relaxation, 2 runs (3 atoms): 5 s (1,764 k-points, 5 steps) and 16 s (9,680 k-points, 7 steps) on 4 vCPUs.", "r²SCAN single point with band energies (3 atoms, 2,028 k-points, bands at 580 k-points): 11 s on 4 vCPUs (AMD EPYC 7R43).", "The learned potential PET-MAD, first guess at the structure, which DFT may not use (3 atoms): 10 s on 4 vCPUs (Intel Xeon).", "r²SCAN single point, 7 runs (3 atoms): from 2 s (1,210 k-points, light settings) to 34 s (3,600 k-points) on 4 vCPUs (AMD EPYC), summing to 77 s.", "r²SCAN single point (60 atoms, 180 k-points): 2.4 min on 16 vCPUs (AMD EPYC).", "r²SCAN relaxation, 4 runs (3 atoms): from 3 s (648 k-points, 2 steps) to 8 s (8,379 k-points, 5 steps) on 4 vCPUs (AMD EPYC), summing to 21 s.", "r²SCAN relaxation (60 atoms, 80 k-points, 5 steps): 95 s on 16 vCPUs (AMD EPYC).", "r²SCAN single point with band energies (3 atoms, 1,584 k-points, bands at 500 k-points): 7 s on 4 vCPUs (AMD EPYC).", "The learned potential PET-MAD, relaxations of the shaken end members, with the choice of their supercell (60 atoms): 26 s on 4 vCPUs (Intel Xeon).", "icet and the learned potential PET-MAD, search for a special quasirandom structure, and its relaxation to start DFT from (60 atoms): 29 s on 4 vCPUs (Intel Xeon).", "Together these used 77 vCPU-minutes.", "Its runs, timed or not, include those on its pure end members."]}}